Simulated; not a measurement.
{"formula": "U2Cu4As5", "space_group": "I4/mmm", "property": "electric field gradients and quadrupole couplings", "method": {"name": "r²SCAN", "program": "dft", "known_error": "In our tests on 74 crystals, none a known magnet or with a U, 83 quadrupole couplings lay typically 10% from the measured ones, but small ones can be far off, and in four salts with nearly degenerate d orbitals Fe's Mössbauer splittings were mostly 1.6 to 3 times too large."}, "notes": ["The gradients are for atoms at rest. Vzz is the tensor's principal value of largest size. A coupling is the size of eQVzz/h, for the isotope's tabulated quadrupole moment Q (Stone, IAEA, INDC(NDS)-0833, 2021). A site's number counts its element's sites in the structure's order.", "Spin–orbit coupling is left out, which can move the gradients at and beside U. In our tests it moved some heavy elements' by next to nothing, and Bi's in Bi₂Se₃ by over half.", "The gradients are those of the magnetic state, whose order, uneven filling of the orbitals or slight distortion can give a site a gradient or an asymmetry that the structure's symmetry forbids. Where it makes a site's atoms differ, the largest is given. An NQR line leaves out the hyperfine field of that order, which would split it.", "The remaining notes are on the crystal's structure and ground state.", "A partly filled 5f shell has several states in r²SCAN, and a calculation can end in one that is up to 0.1 eV per atom above the lowest, with another gap and another ranking of the magnetic orders. In our tests, r²SCAN's volumes for metals with moments on uranium ran from 4% too small to 7% too large.", "DFT can miss strong correlation in the 5f bands of uranium, so the real states at the Fermi level may be quite different.", "r²SCAN can give a metal moments that are too large, or that the real one lacks, and can choose the wrong order."], "caution": "The crystal's structure or ground state is in some doubt; see the notes after the results.", "structure": {"cell": {"a": 4.003, "c": 24.561}, "sites": [["U", "4e", 0, 0, 0.1572], ["Cu", "8g", 0, 0.5, 0.056], ["As", "2a", 0, 0, 0], ["As", "4d", 0, 0.5, 0.25], ["As", "4e", 0, 0, 0.3817]], "relaxed_in": "r²SCAN", "starting_structure": "a calculated one from the Materials Project"}, "values": {"sites": {"U": {"Vzz_1e21_V_per_m2": null}, "Cu": {"Vzz_1e21_V_per_m2": 0.27, "asymmetry": 0.09, "Vzz_axis": "at right angles to c", "isotope": "63Cu", "quadrupole_coupling_size_MHz": 1.41, "highest_NQR_line_MHz": 0.708}, "As1": {"Vzz_1e21_V_per_m2": 7.87, "asymmetry": 0.08, "isotope": "75As", "quadrupole_coupling_size_MHz": 59.2, "highest_NQR_line_MHz": 29.6}, "As2": {"Vzz_1e21_V_per_m2": -26.0, "asymmetry": 0.02, "isotope": "75As", "quadrupole_coupling_size_MHz": 195, "highest_NQR_line_MHz": 97.6}, "As3": {"Vzz_1e21_V_per_m2": 6.06, "asymmetry": 0.14, "isotope": "75As", "quadrupole_coupling_size_MHz": 45.6, "highest_NQR_line_MHz": 22.9}}}, "ground_state": {"method": "r²SCAN", "program": "dft", "energy_above_hull_meV_per_atom": 3, "magnetic_order": "antiferromagnetic", "kind_of_order_is_decided_in_this_method": false}, "notes_on_the_results": {"notes": ["In 10²¹ V/m², Vzz comes out as +3.39 (asymmetry 0.14) at U. That isn't given as a value, since the f shell may be partly filled, and this calculation can't be relied on for which of its orbitals are filled.", "Among the atoms of Cu, Vzz lies along 2 different directions.", "By Löwdin's projections, Cu's d orbitals hold 9.74 electrons, and dxy + dx²−y² − (dxz + dyz)/2 − dz² is +0.03, with z along the axis of Vzz. These counts move charge from anions to cations, so they compare only between sites with like neighbours, and to about 0.03 electron. A positive imbalance makes Vzz more positive, but uneven p orbitals, which aren't counted, often outweigh it.", "At As1, As2 and As3, a coarser mesh of k-points may change the gradient by up to a quarter, or by 0.04 × 10²¹ V/m² where it is small.", "The remaining notes are on the crystal's structure and ground state.", "The ground state's moments on uranium are the spins alone, without the orbital moments that spin–orbit coupling brings. The real moments on uranium, and their order, may be quite different, and in many such metals they vanish.", "The magnetic order is undecided, since the lowest states are too close to rank with confidence.", "The pattern of the opposed spins is in doubt, since the order that was lowest in rougher runs seems to lack a change of structure by which the ground state gained.", "A distortion to a lower symmetry strains the crystal by up to 0.5%, which is averaged out in the structure that is given."]}, "run_times": {"this_property": ["r²SCAN single point with electric field gradients, 2 runs (22 atoms, spin-polarised): 4.2 min (280 k-points) and 7.5 min (512 k-points) on 16 vCPUs (AMD EPYC).", "r²SCAN single point (22 atoms, 280 k-points, spin-polarised): 5.1 min on 16 vCPUs (AMD EPYC).", "Together these used 4.5 vCPU-hours."]}}